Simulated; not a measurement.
{"material": "amorphous SiO₂/largely crystalline HfO₂ with an oxide layer of C, at 3.6×10¹⁴ cations/cm²", "family": "thinner and thicker dipole layers between amorphous silica and largely crystalline hafnia", "design": {"dopant": "C", "codopant": null, "share": 50, "cations": 4}, "added_cations_1e14_per_cm2": {"C": 3.63}, "method": "Learned potentials made this structure. NEP89 quenched the two films, and PET-MAD relaxed them, and then, with every mass set to 25 u, melted the middle of the stack at 5000 K, held it at 3200 K for 4.5 ps, cooled it to 1400 K in 9 ps and then to 100 K, and relaxed it. r²SCAN at 500 eV (PAW, Γ point, dipole correction) then relaxed it for up to 12 steps, towards 0.12 eV/Å. Atoms tagged 0 stayed where the potentials put them, and those tagged 2 moved as one body. The undoped stacks' and crystalline oxides' values were calculated beforehand in the DFT code, with the same PAW files. A threshold shift is the vacuum step of a blank, which is the same stack with a layer of HfO₂, less this stack's. In trials with C alone, at eight cations a cell, no chain of bonds joined the silica to the hafnia in 12 of 16 cells. The shift of such a cell is that of two separate faces with the oxide between them, and not of a bonded gate stack. About half of the carbon was free CO₂. The blank's layer has as many cations as this one. What HSE06 adds to the blank is taken from a blank with eight. No cell was tested for whether bonds still join the silica to the hafnia.", "check_against_measurements": "At this dose the method failed its check. With La, Al and Y, mean shifts from the blank were 0.165 V off, where predicting no shift gives 0.166, though the three came out in the measured order. From the stack with no layer, which wasn't the check's zero, they were 0.05 V off. The measured values were interpolated or scaled from other doses, and the other elements and quantities are unchecked at this one. No measured shift was compared for C.", "limits": "There is no silicon channel, gate metal or fixed charge, and the layer was put at the interface by hand. The potentials have no explicit long-range electrostatics. PET-MAD's energies favour large dipoles more than r²SCAN's do, so it probably exaggerates differences between layers. The slab's free faces can set its gap. The melt's height is fixed by an assumed volume for each oxide, which the added thickness mostly repeats.", "note": "This is one small glass. Its step scatters from glass to glass by 0.6 to 1.2 V, depending on the layer, so only the mean of many is a prediction. A state's shares are as the DFT code divides it among the atoms, and another division would give other shares.", "zero_of_the_shifts": "The blank only adds HfO₂ to HfO₂, which should shift nothing, yet its vacuum step lies 0.21 ± 0.05 V from that of the stack with no layer, for an unknown cause. So the zero of these shifts is unsure by about that much, and those from the blank were mostly more negative than the measured ones.", "r2SCAN": {"vacuum_step_hafnia_less_silica_eV": -0.805, "slab_gap_eV": 4.378, "highest_filled_state_shares": {"O": 0.93, "Si": 0.0, "Hf": 0.06, "C": 0.0}, "lowest_empty_state_shares": {"O": 0.39, "Si": 0.0, "Hf": 0.61, "C": 0.0}, "threshold_shift_V": -0.181, "largest_force_left_eV_per_angstrom": 0.115, "dopants": {"C": {"effective_coordination_number": 2.22, "oxygen_bond_angstrom": 1.189, "share_of_its_oxygens_on_Si": 0.0, "share_of_its_oxygens_on_Hf": 0.44}}, "Si_O_Si_bridges": 47, "oxygens_on_one_Si": 2, "O_O_bonds": 0}, "structure_from_the_learned_potentials": {"cell_angstrom": [10.5, 10.5, 29.0], "elements": "O O Si O O O O O O Si Si O Si Si Si O O O Si O O O Si O O O Si Si O O Si O O O Si O Si O O Si O O O O O Si O Si O Si Si O O Si Si Si O O O O O Si O O O O Si Si O O O O Hf Hf O Hf O O Hf O Hf O O Hf Hf O Hf O Hf O O O O O O Hf O O O O O Hf O Hf O O Hf Hf O O Hf O O O O O O O O O Hf O O O O Hf O O Hf Hf Hf O O Hf O Hf Hf O O O O O Hf O O C C O O O C O O O C O", "tags": "100001000111110101000100000111101001000111011101100111001001000100101010111212121111222121222211111122111121212122212122121122121111222222221122111111111111", "positions_angstrom": [[5.331, 4.563, 10.399], [2.27, 1.735, 8.633], [4.449, 5.534, 6.435], [8.019, 7.15, 5.443], [8.524, 3.012, 6.667], [10.186, 5.184, 10.712], [5.318, 6.712, 5.694], [0.569, 9.319, 8.883], [6.514, 10.289, 7.933], [3.08, 0.832, 9.742], [2.178, 7.765, 12.03], [5.698, 8.503, 9.812], [1.374, 2.153, 12.035], [2.441, 0.048, 13.512], [6.81, 8.898, 8.75], [0.826, 7.512, 15.343], [5.598, 1.404, 6.07], [8.32, 9.053, 9.388], [6.651, 0.181, 6.335], [6.735, 7.722, 7.64], [9.37, 0.597, 8.086], [4.577, 0.981, 10.405], [8.494, 4.187, 7.78], [1.124, 5.967, 8.558], [9.398, 8.479, 7.134], [2.342, 7.92, 7.412], [1.857, 1.486, 7.045], [9.625, 3.653, 10.445], [2.167, 1.16, 11.027], [2.044, 6.375, 12.94], [7.341, 3.017, 12.484], [7.057, 4.287, 8.48], [4.167, 5.026, 12.65], [2.818, 5.676, 6.341], [5.484, 4.293, 8.825], [2.025, 3.524, 12.666], [4.62, 2.615, 6.568], [8.17, 0.663, 5.898], [8.886, 5.684, 7.364], [5.252, 8.243, 11.322], [1.931, 9.126, 12.854], [5.953, 6.853, 11.83], [1.88, 10.378, 6.813], [3.671, 7.93, 11.419], [8.196, 2.859, 13.825], [1.023, 5.952, 10.153], [4.791, 5.529, 8.03], [2.618, 4.972, 12.267], [5.682, 9.624, 12.082], [1.972, 9.331, 8.046], [1.638, 6.504, 7.092], [8.191, 3.283, 11.106], [2.682, 10.284, 15.071], [5.535, 5.272, 11.845], [9.27, 1.555, 6.763], [6.573, 7.714, 6.021], [1.135, 7.446, 10.814], [0.367, 1.914, 6.486], [4.869, 4.063, 5.835], [6.263, 1.786, 12.267], [4.868, 2.918, 8.169], [9.285, 6.987, 6.481], [3.149, 9.836, 9.038], [6.629, 4.478, 12.705], [9.59, 3.572, 8.808], [6.321, 9.27, 5.548], [5.117, 0.675, 11.931], [9.541, 9.507, 8.39], [1.248, 1.155, 13.311], [3.066, 2.214, 6.248], [2.331, 5.123, 10.673], [0.346, 6.641, 6.09], [4.755, 4.282, 19.454], [8.574, 4.361, 19.383], [10.181, 0.469, 19.936], [3.14, 0.647, 22.02], [2.913, 3.34, 18.848], [8.39, 9.739, 21.541], [4.692, 9.644, 19.448], [6.639, 7.334, 23.555], [9.97, 1.624, 18.169], [1.546, 6.317, 17.997], [10.035, 5.694, 19.921], [8.178, 3.425, 15.757], [10.14, 5.895, 22.031], [3.136, 4.521, 23.505], [8.393, 3.23, 23.128], [3.106, 8.291, 19.969], [4.891, 8.482, 23.125], [5.572, 2.634, 19.058], [1.391, 7.011, 21.739], [4.888, 1.766, 21.735], [4.89, 7.013, 21.737], [3.138, 9.771, 23.488], [1.252, 0.65, 17.846], [6.643, 1.336, 18.052], [3.229, 2.417, 16.816], [10.394, 3.34, 19.161], [9.666, 2.472, 16.387], [2.704, 9.051, 17.725], [10.138, 7.333, 23.554], [3.14, 5.894, 22.031], [6.59, 0.008, 19.804], [1.273, 4.853, 19.25], [6.754, 2.294, 16.314], [1.557, 3.838, 17.222], [6.639, 5.897, 22.028], [3.019, 0.352, 16.888], [10.144, 2.08, 23.548], [3.866, 0.666, 12.97], [8.39, 8.485, 23.126], [7.938, 4.953, 17.419], [8.395, 4.489, 21.548], [1.394, 1.765, 21.729], [1.385, 9.736, 21.541], [8.47, 0.158, 17.858], [6.642, 9.777, 23.497], [3.178, 0.424, 19.89], [4.895, 9.738, 21.542], [10.145, 4.523, 23.506], [1.48, 9.646, 19.421], [3.14, 2.077, 23.555], [6.638, 5.41, 19.778], [5.229, 8.001, 18.32], [4.886, 4.487, 21.549], [4.889, 3.23, 23.13], [7.831, 7.772, 18.76], [6.64, 4.524, 23.499], [3.303, 7.094, 18.355], [6.618, 6.51, 18.015], [8.671, 9.406, 19.441], [3.15, 5.642, 19.939], [8.388, 7.014, 21.737], [10.142, 0.646, 22.022], [6.64, 2.083, 23.551], [1.39, 8.48, 23.126], [6.64, 0.648, 22.023], [3.142, 7.331, 23.557], [10.139, 9.775, 23.496], [8.391, 1.765, 21.735], [4.924, 0.205, 17.636], [4.754, 5.521, 17.855], [1.393, 3.229, 23.127], [1.39, 4.485, 21.546], [9.111, 5.428, 14.709], [7.287, 8.552, 15.449], [9.104, 6.263, 13.896], [9.076, 7.112, 13.122], [6.972, 7.49, 15.841], [10.405, 8.518, 19.23], [2.559, 3.188, 17.57], [8.141, 2.491, 18.888], [7.602, 9.572, 15.051], [3.055, 7.069, 15.8], [1.927, 7.283, 15.58], [0.102, 2.599, 11.167]]}, "structure_after_r2SCAN": {"cell_angstrom": [10.5, 10.5, 29.0], "elements": "O O Si O O O O O O Si Si O Si Si Si O O O Si O O O Si O O O Si Si O O Si O O O Si O Si O O Si O O O O O Si O Si O Si Si O O Si Si Si O O O O O Si O O O O Si Si O O O O Hf Hf O Hf O O Hf O Hf O O Hf Hf O Hf O Hf O O O O O O Hf O O O O O Hf O Hf O O Hf Hf O O Hf O O O O O O O O O Hf O O O O Hf O O Hf Hf Hf O O Hf O Hf Hf O O O O O Hf O O C C O O O C O O O C O", "tags": "100001000111110101000100000111101001000111011101100111001001000100101010111212121111222121222211111122111121212122212122121122121111222222221122111111111111", "positions_angstrom": [[5.332, 4.535, 10.396], [2.27, 1.735, 8.633], [4.449, 5.534, 6.435], [8.019, 7.15, 5.443], [8.524, 3.012, 6.667], [10.167, 5.133, 10.713], [5.318, 6.712, 5.694], [0.569, 9.319, 8.883], [6.514, 10.289, 7.933], [3.057, 0.82, 9.755], [2.167, 7.7, 11.995], [5.715, 8.464, 9.812], [1.342, 2.089, 12.069], [2.413, -0.06, 13.514], [6.81, 8.898, 8.75], [0.845, 7.21, 15.387], [5.598, 1.404, 6.07], [8.319, 9.056, 9.38], [6.651, 0.181, 6.335], [6.735, 7.722, 7.64], [9.37, 0.597, 8.086], [4.542, 0.961, 10.428], [8.494, 4.187, 7.78], [1.124, 5.967, 8.558], [9.398, 8.479, 7.134], [2.342, 7.92, 7.412], [1.857, 1.486, 7.045], [9.602, 3.606, 10.457], [2.122, 1.129, 11.024], [2.039, 6.319, 12.913], [7.311, 2.932, 12.48], [7.057, 4.287, 8.48], [4.149, 4.944, 12.632], [2.818, 5.676, 6.341], [5.484, 4.293, 8.825], [1.996, 3.463, 12.688], [4.62, 2.615, 6.568], [8.17, 0.663, 5.898], [8.886, 5.684, 7.364], [5.24, 8.178, 11.314], [1.891, 9.08, 12.755], [5.937, 6.795, 11.845], [1.88, 10.378, 6.813], [3.66, 7.846, 11.377], [8.155, 2.698, 13.812], [1.005, 5.89, 10.15], [4.791, 5.529, 8.03], [2.596, 4.902, 12.266], [5.631, 9.563, 12.078], [1.972, 9.331, 8.046], [1.638, 6.504, 7.092], [8.165, 3.223, 11.102], [2.664, 9.989, 15.025], [5.531, 5.21, 11.86], [9.27, 1.555, 6.763], [6.573, 7.714, 6.021], [1.115, 7.383, 10.794], [0.367, 1.914, 6.486], [4.869, 4.063, 5.835], [6.223, 1.72, 12.256], [4.868, 2.918, 8.169], [9.285, 6.987, 6.481], [3.149, 9.836, 9.038], [6.613, 4.396, 12.714], [9.59, 3.572, 8.808], [6.321, 9.27, 5.548], [5.076, 0.613, 11.948], [9.541, 9.507, 8.39], [1.239, 1.072, 13.335], [3.066, 2.214, 6.248], [2.301, 5.042, 10.668], [0.346, 6.641, 6.09], [4.666, 3.611, 19.442], [8.488, 3.673, 19.394], [10.098, -0.201, 19.914], [3.056, -0.061, 22.006], [2.818, 2.683, 18.856], [8.306, 9.03, 21.528], [4.634, 8.98, 19.438], [6.554, 6.625, 23.541], [9.893, 0.959, 18.135], [1.451, 5.695, 17.981], [9.941, 5.014, 19.91], [8.145, 2.856, 15.821], [10.055, 5.186, 22.018], [3.052, 3.812, 23.491], [8.309, 2.522, 23.114], [3.012, 7.636, 19.924], [4.807, 7.773, 23.112], [5.519, 2.0, 19.0], [1.307, 6.302, 21.725], [4.804, 1.057, 21.721], [4.806, 6.304, 21.723], [3.053, 9.063, 23.474], [1.19, 0.028, 17.848], [6.583, 0.676, 18.005], [3.193, 1.803, 16.823], [10.314, 2.695, 19.098], [9.616, 1.818, 16.351], [2.617, 8.403, 17.657], [10.054, 6.624, 23.54], [3.056, 5.186, 22.018], [6.521, -0.644, 19.788], [1.182, 4.213, 19.217], [6.739, 1.657, 16.277], [1.519, 3.233, 17.191], [6.555, 5.189, 22.015], [2.96, -0.255, 16.92], [10.059, 1.372, 23.534], [3.824, 0.6, 12.985], [8.306, 7.776, 23.112], [7.859, 4.292, 17.432], [8.311, 3.781, 21.535], [1.31, 1.056, 21.716], [1.301, 9.028, 21.527], [8.397, -0.511, 17.817], [6.558, 9.068, 23.484], [3.108, -0.254, 19.858], [4.811, 9.029, 21.528], [10.06, 3.814, 23.492], [1.386, 8.982, 19.392], [3.056, 1.369, 23.541], [6.552, 4.742, 19.776], [5.139, 7.342, 18.296], [4.801, 3.778, 21.535], [4.805, 2.522, 23.116], [7.724, 7.125, 18.739], [6.556, 3.815, 23.486], [3.22, 6.439, 18.33], [6.523, 5.841, 18.022], [8.588, 8.748, 19.411], [3.06, 4.985, 19.918], [8.304, 6.305, 21.723], [10.058, -0.063, 22.008], [6.556, 1.375, 23.537], [1.306, 7.772, 23.112], [6.556, -0.061, 22.009], [3.058, 6.622, 23.544], [10.055, 9.066, 23.483], [8.307, 1.056, 21.721], [4.866, -0.447, 17.627], [4.669, 4.854, 17.851], [1.308, 2.521, 23.114], [1.306, 3.777, 21.532], [9.349, 4.947, 15.035], [6.743, 7.834, 15.441], [9.184, 5.811, 14.268], [9.01, 6.676, 13.527], [6.702, 6.715, 15.808], [10.319, 7.862, 19.167], [2.502, 2.566, 17.564], [8.078, 1.801, 18.89], [6.793, 8.911, 15.055], [2.996, 6.426, 15.779], [1.905, 6.815, 15.597], [0.068, 2.552, 11.201]]}, "run_times": ["melt and quench of 2 cells with the learned potential PET-MAD, 64 runs (156 atoms): 2,138 to 4,787 s each on 4 vCPUs (AMD EPYC, Intel Xeon).", "r²SCAN relaxation, 121 runs (156 atoms): 128 to 679 s each on 16 vCPUs (AMD EPYC, Intel Xeon).", "HSE06 single point, 3 runs (156 atoms): 426 to 552 s each on 16 vCPUs (AMD EPYC)."]}